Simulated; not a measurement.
{"formula": "Al3AsSe3", "space_group": "Cm", "property": "relaxed structure and formation energy", "method": {"name": "r²SCAN+rVV10", "program": "dft", "known_error": "On compounds with a large volume per atom in our tests, it missed measured formation enthalpies by 0.06 eV per atom and volumes by 1.7% on average. Its competing phases and elements may have used any of our builds. Put on one zero, their energies agreed within 0.13 meV per atom in nine of ten, but about one magnetic run in fifty ended in another state."}, "notes": ["A learned potential took the relaxation's first steps, and DFT finished it. No distortion of lower symmetry was looked for, except any that an order of spins or orbitals brings, so the crystal may be unstable against one.", "The hull is built from a list of measured and predicted phases of these elements, in the same method. Most of those were relaxed by a learned potential and then loosely by DFT, which in a few left the potential's cell as it was.", "A label such as Al1 counts that element's sites, in the structure's order.", "The formation energy is relative to fcc Al, grey As and trigonal Se.", "The gap in r²SCAN+rVV10 is typically 20 to 30% too narrow, by our tests."], "values": {"formation_energy_eV_per_atom": -0.872, "energy_above_hull_meV_per_atom": 13, "cohesive_energy_eV_per_atom": 4.07, "band_gap_eV": 1.54, "gap_is_direct": true, "least_direct_gap_eV": 1.54, "density_g_per_cm3": 3.86, "volume_Å3_per_atom": 24.17, "magnetic_order": "none", "dimensions_of_bonding": 3, "is_polar": true, "nearest_neighbours_Å": {"Al–Se": 2.31, "Al–As": 2.43}, "neighbours": {"Al1": "2 Se at 2.32 and 2.47 Å and 2 As at 2.44 Å [AlSe₂As₂ tetrahedron, angles 105 to 116°]", "Al2 and Al3": "3 Se at 2.31 to 2.47 Å and 1 As at 2.43 to 2.46 Å [AlSe₃As tetrahedron, angles 104 to 118°]", "As": "4 Al (1 at 2.43, 2 at 2.44 and 1 at 2.46 Å)", "Se1": "2 Al at 2.31 and 2.32 Å (102° apart)", "Se2 and Se3": "3 Al at 2.40 to 2.47 Å"}, "shortest_distances_of_other_pairs_Å": {"Al–Al": 3.6}, "lowest_mixture_of_other_formulas": [{"formula": "Al2Se3", "space_group": "Pnma", "share_of_atoms": 0.714, "formation_energy_eV_per_atom": -0.996, "structure_is_by_analogy": true}, {"formula": "AlAs", "space_group": "F-43m", "share_of_atoms": 0.286, "formation_energy_eV_per_atom": -0.608, "structure_is_from": "the Materials Project"}], "energy_above_that_mixture_meV_per_atom": 13}, "structure": {"cell": {"a": 12.987, "b": 3.879, "c": 6.803, "beta": 99.13}, "sites": [["Al", "2a", 0, 0, 0], ["Al", "2a", 0.2304, 0, 0.7678], ["Al", "2a", 0.4935, 0, 0.5046], ["As", "2a", 0.4221, 0, 0.8142], ["Se", "2a", 0.1805, 0, 0.0788], ["Se", "2a", 0.6808, 0, 0.5493], ["Se", "2a", 0.9248, 0, 0.3109]], "relaxed_in": "r²SCAN+rVV10", "before_relaxation": {"source": "a calculated one, made by putting other elements into a structure from the Materials Project or the Crystallography Open Database and relaxing it with the learned potential PET-OMat", "space_group": "Cm", "cell": {"a": 13.215, "b": 3.925, "c": 6.902, "beta": 98.64}, "sites": [["Al", "2a", 0, 0, 0], ["Al", "2a", 0.2302, 0, 0.7681], ["Al", "2a", 0.4965, 0, 0.5094], ["As", "2a", 0.4218, 0, 0.8167], ["Se", "2a", 0.1788, 0, 0.0764], ["Se", "2a", 0.6823, 0, 0.551], ["Se", "2a", 0.9289, 0, 0.3163]]}}, "notes_on_the_results": {"notes": ["Through its 2 As and 2 Se, Al1 shares corners with 9 Al (Al–Se/As–Al 102 to 113°). Through its 1 As and 3 Se, Al2 shares corners with 8 Al (Al–Se/As–Al 102 to 114°). Through its 1 As and 3 Se, Al3 shares corners with 9 Al (Al–Se/As–Al 104 to 114°).", "The Al₂Se₃ in the mixture lies 5 meV per atom below a measured form, which is in space group Cc (COD 2310488).", "Another structure of this formula, one built by analogy in space group Pmn2_1, lies 3 meV per atom below the crystal, which counts as a tie, and has nearly the same volume.", "No moments survive from a start with parallel spins.", "The band gap is direct, at the zone-boundary point k = (1, 0, 0). Here k is in the reciprocal axes of the conventional cell."]}, "run_times": {"relaxation_and_ground_state": ["The learned potential PET-MAD, first guess at the structure, which DFT may not use (7 atoms): 14 s on 4 vCPUs (Intel Xeon).", "r²SCAN+rVV10 single point, 2 runs (7 atoms): 14 s (60 k-points, spin-polarised) and 22 s (240 k-points) on 4 vCPUs (AMD EPYC).", "r²SCAN+rVV10 relaxation (7 atoms, 60 k-points, 5 steps): 16 s on 4 vCPUs (AMD EPYC).", "r²SCAN+rVV10 single point with band energies, 3 runs (7 atoms, 60 k-points): from 9 s (bands at 10 k-points) to 27 s (bands at 112 k-points) on 4 vCPUs (AMD EPYC), summing to 47 s.", "Together these used 7.5 vCPU-minutes."]}}